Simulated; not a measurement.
{"formula": "InAl2N3", "space_group": "Cc", "property": "band gap", "method": {"name": "HSE06, without phonons or spin–orbit coupling, but for the values that name the coupling", "program": "dft", "known_error": "In our tests on 150 semiconductors to which it gave 1 to 4 eV, HSE06 missed the measured gap by 0.3 eV on average, and was up to about 1 eV too narrow in ionic ones."}, "notes": ["Coordinates of k are in the reciprocal axes of the conventional cell."], "structure": {"cell": {"a": 5.59, "b": 9.73, "c": 5.554, "beta": 108.9}, "sites": [["In", "4a", 0, 0.0875, 0], ["Al", "4a", 0.0003, 0.4175, 0.9971], ["Al", "4a", 0.4979, 0.2444, 0.9965], ["N", "4a", 0.3524, 0.3987, 0.0962], ["N", "4a", 0.3589, 0.2309, 0.6312], ["N", "4a", 0.407, 0.0811, 0.1343]], "relaxed_in": "r²SCAN", "starting_structure": "a calculated one from the Alexandria database"}, "values": {"band_gap_eV": 3.22, "gap_type": "indirect", "valence_top_at": "zone-boundary point k = (0, 1, 0)", "conduction_bottom_at": "Γ", "least_direct_gap_eV": 3.27, "least_direct_gap_at": "Γ", "band_gap_with_spin_orbit_eV": 3.21}, "ground_state": {"method": "r²SCAN", "program": "dft", "energy_above_hull_meV_per_atom": 50, "band_gap_eV": 2.49, "magnetic_order": "none"}, "notes_on_the_results": {"notes": ["The gap with spin–orbit coupling is HSE06's, less the 0.01 eV that the coupling takes from the gap in r²SCAN on this structure.", "The remaining notes are on the crystal's structure and ground state.", "Another structure of this formula, one from the Materials Project in space group Cmc2_1, lies 42 meV per atom below the crystal."]}, "run_times": {"this_property": ["HSE06 single point (12 atoms, 4×4×4 k-mesh): 12 s on 16 vCPUs (AMD EPYC).", "r²SCAN+SOC single point with band energies (12 atoms, 4×4×4 k-mesh, with a search for the band edges over many further k-points): 18 s on 16 vCPUs (AMD EPYC).", "Together these used 8.0 vCPU-minutes.", "Of these, the runs added for a study of the band edges with spin–orbit coupling (methods run: r²SCAN+SOC) used 4.8 vCPU-minutes.", "A calculation may also rest on runs that weren't added for it."]}}